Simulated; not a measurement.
{"formula": "NbAu3Zn2", "space_group": "P4/mmm", "property": "electric field gradients and quadrupole couplings", "method": {"name": "r²SCAN", "program": "dft", "known_error": "These runs use's own PAW data, which differ from the ground state's."}, "notes": ["The gradients are for atoms at rest. Vzz is the tensor's principal value of largest size. A coupling is the size of eQVzz/h, for the isotope's tabulated quadrupole moment Q (Stone, IAEA, INDC(NDS)-0833, 2021). A site's number counts its element's sites in the structure's order.", "Spin–orbit coupling is left out, which can move the gradients at and beside Au. In our tests it moved some heavy elements' by next to nothing, and Bi's in Bi₂Se₃ by over half."], "caution": "Some of these results are doubtful; see the notes after them.", "structure": {"cell": {"a": 2.983, "c": 10.949}, "sites": [["Nb", "1a", 0, 0, 0], ["Au", "1d", 0.5, 0.5, 0.5], ["Au", "2h", 0.5, 0.5, 0.1796], ["Zn", "2g", 0, 0, 0.3397]], "relaxed_in": "r²SCAN", "starting_structure": "a calculated one from the Alexandria database"}, "values": {"sites": {"Nb": {"Vzz_1e21_V_per_m2": 6.27, "asymmetry": 0.0, "isotope": "93Nb", "quadrupole_coupling_size_MHz": 48.5, "highest_NQR_line_MHz": 8.08}, "Au1": {"Vzz_1e21_V_per_m2": 6.77, "asymmetry": 0.0, "Vzz_axis": "along c", "isotope": "197Au", "quadrupole_coupling_size_MHz": 89.5, "highest_NQR_line_MHz": 44.8}, "Au2": {"Vzz_1e21_V_per_m2": -2.69, "asymmetry": 0.0, "Vzz_axis": "along c", "isotope": "197Au", "quadrupole_coupling_size_MHz": 35.6, "highest_NQR_line_MHz": 17.8}, "Zn": {"Vzz_1e21_V_per_m2": -0.64, "asymmetry": 0.0, "isotope": "67Zn", "quadrupole_coupling_size_MHz": 1.89, "highest_NQR_line_MHz": 0.566}}}, "ground_state": {"method": "r²SCAN", "program": "dft", "energy_above_hull_meV_per_atom": 10, "magnetic_order": "none"}, "notes_on_the_results": {"notes": ["At Au1, a coarser mesh of k-points changes the gradient by 6%.", "At Au2, a coarser mesh of k-points changes the gradient by 9%.", "By Löwdin's projections in the DFT code, Au1's d orbitals hold 9.79 electrons, and dxy + dx²−y² − (dxz + dyz)/2 − dz² is 0.00, with z along the axis of Vzz; Au2's d orbitals hold 9.65 electrons, and dxy + dx²−y² − (dxz + dyz)/2 − dz² is +0.02, with z along the axis of Vzz. These counts move charge from anions to cations, so they compare only between sites with like neighbours, and to about 0.03 electron. A positive imbalance makes Vzz more positive, but uneven p orbitals, which aren't counted, often outweigh it.", "The gradient at Au1 and Au2 is less sure than the known error says. Those of linear gold(I) were 11 to 38% too small, and those of square-planar gold(III) up to 1.9 mm/s off, most of all where the measured one is near zero.", "At Nb and Zn, a coarser mesh of k-points may change the gradient by up to a quarter, or by 0.04 × 10²¹ V/m² where it is small."]}, "run_times": {"this_property": ["r²SCAN single point with electric field gradients (6 atoms, 3,920 k-points): 81 s on 4 vCPUs (Intel Xeon).", "r²SCAN single point with electric field gradients on a coarser k-mesh as a check (6 atoms, 1,800 k-points): 25 s on 4 vCPUs (Intel Xeon).", "r²SCAN single point (6 atoms, 864 k-points): 15 s on 4 vCPUs (AMD EPYC).", "Together these used 8.1 vCPU-minutes."]}}